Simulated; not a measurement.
{"formula": "CaMgAu", "space_group": "Pnma", "property": "barrier to an atom's migration", "of": {"atom": "Au", "mechanism": "vacancy", "path": "the easiest"}, "method": {"name": "r²SCAN in a supercell, on paths from nudged elastic bands in the learned potential PET-MAD", "program": "The DFT code, with UPET 0.3.1 and ASE 3.30 for the paths", "known_error": ""}, "notes": ["The barrier is the least energy, above the lowest form of one isolated vacancy, at which the hops that were found join into an endless path. The energy to make the vacancy, its binding to other defects, and zero-point motion are left out.", "The supercell has 48 atoms and repeats every 11.4 Å, with the crystal's lattice held. The vacancy is neutral, since the crystal is a metal.", "The potential's own figures, the neighbours at the saddle and the size corrections come from structures that the learned potential PET-MAD relaxed and DFT didn't. The potential was trained on r²SCAN.", "For the vacancy and the saddle, DFT's energy is that of a structure which the potential relaxed and DFT didn't, since DFT's forces on it were already small. Only hops between Au's own sites were tried, though in an alloy a path through another element's may be lower.", "Each energy has its own size correction, for the strain between the defect and its periodic copies, which the potential finds in a cell of 288 atoms.", "The search follows a limited number of forms and hops, and can miss a lower path.", "Fixed settings of the search for hops, unless a run says otherwise: BFGS relaxes the defect's forms to 0.015 eV/Å or for 150 steps, whichever comes first. Each hop is first relaxed halfway along, in up to 5 of the roomiest ways past the atoms in between. Only hops that may bear on a barrier, and a few more, get a band, by one of those ways. Another way gets one only if its middle lies below that band's top, so a lower way can be missed. A band starts with 5 to 9 images between its ends, and has springs of 1 eV/Å² and the improved tangent. FIRE moves it to 0.3 eV/Å or for 25 steps, and then, with its top image climbing and looser limits for the others, to 0.04 eV/Å or for 80 steps. A band that passes a resting place is split there. A top image that hasn't settled is then moved on its own, by BFGS. A hop is given up if its ends relax to other places, if over 0.12 eV/Å is left on its top image, or if an atom jumps over 2.2 Å between images. In a larger cell BFGS relaxes each form and saddle to 0.01 eV/Å or for 110 steps, with a saddle kept from moving along its unstable mode, or along its band if none is found. It counts as lost there if its fastest atom's distance to one of its 4 nearest neighbours changes by over 0.3 Å. Any band still running 120 minutes into the search is stopped, and so is any relaxation at 180 minutes.", "Fixed settings of the denser bands in PET-MAD: up to 12 hops that still have no saddle, and may decide the easiest path or the barrier that was asked for, get such bands from two starts, and keep the lower. Those have 7 to 35 images between their ends, whatever number the run has set, and springs of 5 eV/Å². FIRE moves them whole for up to 250 steps, and only then do their top images climb, by BFGS. They are given up 220 minutes into the search, and in this potential the search's other two limits on time are 180 minutes longer than usual.", "Fixed settings of DFT's correction of a hop: it takes up to 10 quasi-Newton steps, which start from the potential's force constants and move no atom over 0.2 Å. They end once the next is predicted to change the energy by under 0.02 eV, or 0.06 after the last that is allowed, and that change is added. A saddle whose first forces reach 0.15 eV/Å (rms) is also tested by a step off it, if any step is left.", "The values leave out spin–orbit coupling."], "structure": {"cell": {"a": 7.419, "b": 4.383, "c": 8.677}, "sites": [["Ca", "4c", 0.0347, 0.25, 0.1748], ["Mg", "4c", 0.1374, 0.25, 0.5613], ["Au", "4c", 0.2662, 0.25, 0.8737]], "relaxed_in": "r²SCAN", "starting_structure": "a calculated one from the Materials Cloud three-dimensional crystals database, as copied in the data set Massive Atomic Diversity"}, "values": {"barrier_eV": 1.76, "path_crosses_the_crystal": "along a", "hops_calculated_in_DFT": [{"between": "two Au sites", "length_Å": 4.29, "direction": "along ⟨201⟩", "saddle_above_the_lowest_form_eV": 1.76}], "neighbours_of_the_moving_atom": {"at_the_limiting_saddle": "2 Mg at 2.60 to 2.71 Å and 3 Ca at 2.70 to 3.13 Å", "nearest_other_atom_there": "Mg at 3.89 Å", "nearest_Mg_there_had_they_not_moved": "2.42 to 2.75 Å", "nearest_Mg_when_it_is_on_its_lattice_site": "4 at 2.81 to 2.87 Å"}, "size_correction_in_the_barrier_eV": -0.04, "by_the_learned_potential_alone": {"barrier_eV": 1.77, "energies_along_the_limiting_hop_without_size_correction_eV": [0.01, 0.32, 0.98, 1.58, 1.81, 1.59, 0.96, 0.31, 0.01], "limiting_hop_bows_by_Å": 0.6}}, "ground_state": {"method": "r²SCAN", "program": "dft", "energy_above_hull_meV_per_atom": 0, "magnetic_order": "none"}, "notes_on_the_results": {"notes": ["On the potential's vacancy and saddle, r²SCAN found forces of 0.03 eV/Å (rms), for which the change from relaxing, under 0.02 eV, was only estimated.", "Of 6 candidate hops, the potential has a finished band for each. With no correction for the cell's size, it has the limiting hop's top at 1.81 eV. The lowest hops that this calculation left to the potential are one of 4.38 Å along b, with its top at 2.30 eV; one of 4.87 Å along ⟨011⟩, at 2.55 eV; one of 4.65 Å along ⟨221⟩, at 2.64 eV.", "By the potential alone, on structures that it relaxed and with its size corrections, joining hops into one network in the ab plane takes 0.47 eV more than its own easiest path.", "Joining hops into one network in all three directions takes 2.53 eV, by a calculation that rests partly on structures which only the potential relaxed.", "In the supercell the potential has 1.81 eV for the saddle that limits its own easiest path, and on the same structures, with no atom moved, a second potential, PET-OMat, has 1.70 eV."]}, "run_times": {"this_property": ["The learned potential PET-MAD, relaxations and nudged elastic bands for a vacancy's hops, then single points of the smaller cell in PET-OMat (47 atoms, at least 6 paths, minima and saddles relaxed again with 287 atoms): 3.0 min on 16 vCPUs (AMD EPYC).", "The learned potential PET-MAD, finite-difference Hessian to precondition DFT's steps, 2 runs (47 atoms): 37 to 42 s each on 4 vCPUs (AMD EPYC).", "r²SCAN single point, 2 runs (47 atoms, 4×4×4 k-mesh): 2.4 to 2.7 min each on 16 vCPUs (Intel Xeon).", "Together these used 2.2 vCPU-hours."]}}